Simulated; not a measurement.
{"formula": "Fe5Si3", "space_group": "Im-3m", "property": "orbital make-up of the electronic states", "method": {"name": "r²SCAN, with Löwdin's projections of the states", "program": "our DFT code", "known_error": "In our tests on 61 crystals, our DFT code and VASP agreed within 0.05 eV on a centre and 1 point on a share nine times in ten, but another choice of orbitals often changes a share by 10 to 60% of itself, and typically moves a centre by 0.1 eV, or by 0.3 for an early metal's d and 0.7 for a metal's p."}, "notes": ["Our DFT code projects the states on free atoms' orbitals, made orthogonal by Löwdin's method, and our own script averages over energy, so counts and shares are approximate.", "A shell's centre is the mean energy of the middle 80% of its filled states, over all its element's atoms, and its marks are the means around their 10% and 90% points. Its count includes its share of the bonds, so a formally empty shell has one too.", "Energies are from the Fermi level, and states are counted down to −12 eV, or −17 for Si 3p. A shell may have gaps between its marks, so its centre is a mean and needn't be a level. Weight in a distant band can pull a mark far out, and the centre too.", "Densities of states are of both spins, and are converged to about 5%, except beside narrow peaks and in dips. Those at the Fermi level are averaged over about 0.1 eV, so beside a steep edge they take in its tail.", "The rest of the states lies in shells that aren't named, such as most elements' outer s, or in no orbital, as between the atoms. Most metals' empty p shells aren't projected on, so their neighbours' counts and shares take in part of that weight.", "The remaining notes are on the crystal's structure and ground state.", "r²SCAN puts the magnetic metals Cr, Fe and Co too low in energy beside many of their compounds, so one that has been made can seem unstable, most of all where that element is among its competing phases.", "r²SCAN can give a metal moments that are too large, or that the real one lacks, and can choose the wrong order."], "caution": "The crystal's structure or ground state is in some doubt; see the notes after the results.", "values": {"filled_shells": {"Fe 3d": {"electrons_per_atom": 7.1, "centre_eV": -2.46, "lower_mark_eV": -5.3, "upper_mark_eV": -0.8}, "Si 3p": {"electrons_per_atom": 2.9, "centre_eV": -5.46, "lower_mark_eV": -9.4, "upper_mark_eV": -2.4}}, "states_at_the_fermi_level_per_eV_per_atom": 0.44, "mean_states_per_eV_per_atom_in_ranges_from_the_fermi_level": {"−1.5 to 0 eV": 0.96, "−0.3 to 0 eV": 0.38, "0 to 0.3 eV": 0.35, "0 to 1.5 eV": 0.74}, "shares_at_the_fermi_level_percent": {"Fe 3d": 95, "Si 3p": 2, "the rest": 3}, "states_at_the_fermi_level_per_eV_per_atom_of_its_element": {"Fe 3d": 0.67, "Si 3p": 0.028}}, "structure": {"cell": {"a": 5.493}, "sites": [["Fe", "2a", 0, 0, 0], ["Fe", "8c", 0.25, 0.25, 0.25], ["Si", "6b", 0, 0.5, 0.5]], "relaxed_in": "r²SCAN", "starting_structure": "a calculated one from the Alexandria database"}, "ground_state": {"method": "r²SCAN", "program": "our DFT code", "energy_above_hull_meV_per_atom": 44, "magnetic_order": "ferromagnetic"}, "notes_on_the_results": {"notes": ["Within 1.5 eV of the Fermi level the density of states, per eV and atom and averaged over about 0.1 eV, is highest (1.71) at the lower end of that range. Within 1.5 eV of the Fermi level it is lowest (0.25) at +0.30 eV.", "The remaining notes are on the crystal's structure and ground state.", "Another structure of this formula, a measured one (COD 9009219) in space group P6_3/mcm, lies 37 meV per atom below the crystal."]}, "run_times": {"this_property": ["Our DFT code, r²SCAN single point with density of states (8 atoms, 9×9×9 k-mesh, 17×17×17 k-mesh for the density of states, spin-polarised): 15 s on 16 vCPUs (AMD EPYC)."]}}